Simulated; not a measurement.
{"formula": "NaNiPu2S4", "space_group": "Cmcm", "property": "band gap", "method": {"name": "HSE06, without phonons or spin–orbit coupling", "program": "dft"}, "notes": ["HSE06 exaggerates a metal's splitting of the spins, and can make a half-metal of one that really has no such gap, or no moments.", "The calculation keeps the crystal's symmetry, so it could miss a gap that needs orbitals or charges to order, or atoms to pair.", "The remaining notes are on the crystal's structure and ground state.", "A partly filled 5f shell has several states in r²SCAN, and a calculation can end in one that is up to 0.1 eV per atom above the lowest, with another gap and another ranking of the magnetic orders. In our tests, r²SCAN's volumes for metals with moments on plutonium ran from 6% too small to 10% too large.", "The ground state's moments on plutonium are the spins alone, without the orbital moments that spin–orbit coupling brings. The real moments on plutonium, and their order, may be quite different, and in many such metals they vanish.", "DFT can miss strong correlation in the 5f bands of plutonium, so the real states at the Fermi level may be quite different.", "Without a U, r²SCAN can turn an insulating sulfide or selenide with moments into a metal, as r²SCAN did GaV₄S₈ in our tests, though most such metals had no gap in HSE06 either.", "r²SCAN can give a metal moments that are too large, or that the real one lacks, and can choose the wrong order."], "caution": "Some of these results are doubtful; see the notes after them.", "values": {"band_gap_eV": 0.0, "gap_of_one_spin_eV": 2.37}, "structure": {"cell": {"a": 3.943, "b": 13.377, "c": 13.558}, "sites": [["Na", "4c", 0, 0.1095, 0.25], ["Ni", "4c", 0, 0.8438, 0.25], ["Pu", "8f", 0, 0.3653, 0.0615], ["S", "4a", 0, 0, 0], ["S", "4c", 0, 0.433, 0.25], ["S", "8f", 0, 0.266, 0.6206]], "relaxed_in": "r²SCAN", "starting_structure": "a calculated one from the Alexandria database"}, "ground_state": {"method": "r²SCAN", "program": "dft", "energy_above_hull_meV_per_atom": 61, "band_gap_eV": 0.0, "band_gap_with_spin_orbit_eV": 0.0, "magnetic_order": "ferrimagnetic", "kind_of_order_is_decided_in_this_method": false}, "notes_on_the_results": {"notes": ["It is a half-metal in HSE06: the minority spin has a gap of 2.37 eV, with the Fermi level about 1.5 eV above the gap's lower edge.", "In r²SCAN it is a half-metal too.", "The remaining notes are on the crystal's structure and ground state.", "The magnetic order is undecided, since the lowest states are too close to rank with confidence.", "Spin–orbit coupling takes the ground state's density of states at the Fermi level from 0.40 to 0.85 per eV per atom. So large a change may come from a sharp peak, and is then unreliable."], "on_the_method": {"known_error": "In our tests HSE06 and r²SCAN disagreed on which magnets are half-metals, as on Co₂MnSi and Co₂FeSi, and we have no test of one spin's gap against measurement."}}, "run_times": {"this_property": ["HSE06 single point with band energies (16 atoms, 40 k-points, bands at 10 k-points, spin-polarised): 34 min on 16 vCPUs (Intel Xeon).", "HSE06 single point with band energies, 2 runs (16 atoms, 40 k-points, bands at 10 k-points, spin-polarised): 9.0 to 13 min each on 32 vCPUs (Intel Xeon).", "PBEsol+U single point, 4 runs (16 atoms, 12 k-points, spin-polarised): 14 s to 2.3 min each on 4 vCPUs (Intel Xeon), summing to 4.2 min.", "PBEsol+U search for the lowest filling of the orbitals (16 atoms, 12 k-points, spin-polarised, light settings): 2.3 min on 4 vCPUs (Intel Xeon).", "HSE06 single point with band energies, with its SCF unconverged, 2 runs (16 atoms, 40 k-points, bands at 10 k-points, spin-polarised): 2.0 to 4.5 min each on 32 vCPUs.", "Together these used 25 vCPU-hours."]}}